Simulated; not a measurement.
{"reaction": "[WO(OH)(H₂O)₄]²⁺ + e⁻ ⇌ [W(OH)₃(H₂O)₃]⁺", "what": "Reduction of W(V) with only water's ligands, at a net charge of +2, to W(IV), with no proton", "about": "An equilibrium in water at 25 °C and infinite dilution, of the sort that decides what wet etches, cleans and polishes dissolve and keep in solution. A complex here has one central atom, and is given in its lowest form found, with whatever number of bound waters that has. Ions and ligands are crossed to fill series, so many of these species would really precipitate, polymerise or react further, or form too slowly to be seen, and none of that is considered.", "series": ["Reduction of M(V) with only water's ligands, at a net charge of +2, to M(IV), with no proton", "Reduction of W(V) with only water's ligands, at a net charge of q, to W(IV), with no proton"], "method": {"solvent": "There are two models of the water, both inside a continuum. The fuller one gives each solute 12 explicit outer waters, beyond any that are bound to its centre. The other has no outer waters. The continuum has no hydrogen bonds, and hydrates small or highly charged ions too weakly, so without outer waters a reaction that neutralises charge is often too favourable by many powers of ten.", "structures": "The learned potential OrbMol-v2, with a cheap continuum and corrections from DFT, searched the number of bound waters, the donors, the protons' places, the shape and the conformation. The lowest forms were then relaxed in B3LYP-D4 by PySCF, in C-PCM water with SMD's radii, with def2-SVP on H to F, def2-TZVP on heavier atoms (less the main groups' f functions), and diffuse functions on N, chalcogens and halogens. They were ranked by their free energy in ωB97M-V, the main method, less 8 kJ/mol for each bound water, which is our estimate of its gain from outer waters. The lowest was given outer waters, as were any close second and any likely form with one or two more bound waters, which may last only among outer ones. The lowest of those was then taken, by that method and the potential's vibrations, or by DFT's own where those were in doubt. It's used in every method. The model with no outer waters uses the form from which that cluster was begun, which needn't be its own lowest. Except under its clusters, a species is described below as it is with no outer waters.", "outer_waters": "The learned potential searched about 250 arrangements of the outer waters on that form, and B3LYP-D4 relaxed the whole of the likeliest cluster in which the solute keeps its protons and ligands. Its vibrations are from one-sided differences of DFT's forces, less the potential's estimate of their anharmonic error. A solute X has the chemical potential of X(H₂O)₁₂, less that of (H₂O)₁₂ at a twelfth of the liquid's concentration. One minimum so stands for the liquid's many arrangements. Bound waters may come off as it relaxes, which leaves more than 12 outer ones, and those further ones are subtracted at water's own chemical potential. The solute's conformation isn't searched again among the waters, so it may keep an inner hydrogen bond that they would really open. A free ligand, or an ion with only water's ligands, usually has the mean of two or three independent searches. Any CCSD(T) value with outer waters is ωB97M-V's, plus what CCSD(T) changes in the reaction without them, in which each proton is for this counted as H₃O⁺ less H₂O. There is none if a species has another form among the waters.", "free_energies": "All methods share the terms for nuclear motion: a rigid rotor with B3LYP-D4's unscaled harmonic vibrations, from differences of its forces, with Grimme's free-rotor entropy for modes under about 100 cm⁻¹. Small imaginary wavenumbers, which waters' nearly free turns often give, count as real. The terms include the spin's multiplicity and the symmetry number, which for a complex and its clusters is that of its donors on the nearest ideal polyhedron, halved if it's chiral and its ligand isn't. A linear complex has the whole molecule's, if that is larger. Other forms, conformers and orbital degeneracy aren't counted. Solutes are at 1 mol/L, and water is the pure liquid.", "stand_ins": "So it searched again, with a closed-shell element standing in for the centre, for the outer waters of [WO(OH)(H₂O)₄]²⁺, and for the outer waters of [W(OH)₃(H₂O)₃]⁺. DFT relaxed both results with the real element, and the second was taken if it was clearly lower or a new form.", "energies": "Final energies are single points by PySCF, in the def2-TZVPD basis with density fitting, in SMD's continuum of water at 25 °C, with SMD18's radii for Br and I and at least 2 Å for each metal. Elements past Kr have def2's scalar-relativistic core potentials, and there is no other relativity, no spin–orbit coupling and no counterpoise correction. The second continuum is C-PCM, with 1.2 times the van der Waals radii (1.32 Å for H, and at least 2.4 Å for metals) and no surface tensions. The values in a vacuum are on the same structures. There most ions with two or more negative charges don't bind their last electrons, which only the basis holds in. Open shells are unrestricted. Several fillings of the centre's open shell were tried where its levels lie close.", "water": "With outer waters, a water molecule's chemical potential is the step from (H₂O)₁₂ to (H₂O)₁₃, by the means of about 16 searches of each. Without them, it's that of one molecule in the continuum, at 55.34 mol/L.", "protons": "With outer waters, the proton's chemical potential is calculated, as the step from (H₂O)₁₂ to H⁺(H₂O)₁₂. Without them it isn't calculated: its hydration free energy is −1112.5 kJ/mol, which Tissandier and colleagues derived from measurements (as given by Kelly, Cramer and Truhlar, J. Phys. Chem. B 111, 408).", "electrons": "The electron is at the standard hydrogen electrode, with H₂ gas at 1 bar calculated in the same method.", "properties": "Charges, spins and Wiberg's bond orders are of ωB97M-V's orbitals in SMD, in intrinsic atomic orbitals that are built on the free atoms' Hartree–Fock orbitals. The frontier levels are that calculation's too, where the lowest empty one is often a diffuse state, and the dipole is about the centre of mass.", "tests": "Of 464 species that were searched again with twice the starts, 13 came out over 14 kJ/mol lower with outer waters, which is 2.5 powers of ten in a constant, and 13 as much higher. The largest fall was 25 kJ/mol. Of 925 searches of outer waters on ions that had several, 1 ended over 25 kJ/mol above their middle one, or the lower of two. Such a stray is left out, but wouldn't be noticed in a complex with a ligand, which nearly always has only one. In 189 reactions with no outer waters, ωB97M-V/def2-QZVPPD was 2.9 kJ/mol from the main method on average (4.2% of their free energies' mean size). In 189 reactions with no outer waters, ωB97M-V by Psi4 was 0.9 kJ/mol from the main method on average (1.3% of their free energies' mean size).", "runs": "The runs below include those on rival forms, whose warnings needn't apply to the forms that are used."}, "results": [{"model": "with 12 outer waters", "equation": "[WO(OH)(H₂O)₄]²⁺ + e⁻ ⇌ [W(OH)₃(H₂O)₃]⁺", "known_error": "Against 76 potentials that were measured, or follow from measured constants, ωB97M-V's values with 12 outer waters were 0.20 V off on average (34% of their mean size), with a mean error of +0.12. The other methods' average misses were: PBE0-D3(BJ) 0.19, r²SCAN-D4 0.31, CCSD(T) 0.08 (on 12). Between like-charged cases that differ only in the ion or the ligand, the 104 changes were off by 35% of their measured mean size, and 96% of the 83 of 0.2 V or more had the right sign. Within one oxidation state, the 46 changes were off by 14% of their measured mean size, and 100% of the 35 of 0.2 V or more had the right sign. The check of ωB97M-V, whose marks were 0.3 V, 50% and 85%, was passed. For the 13 with this case's charges, the mean error was +0.08, with a standard deviation of 0.17. For the 47 with only water's ligands, the mean error was +0.14, with a standard deviation of 0.27. Too few have this ion to give an error for those.", "scatter": "Independent searches of one solute's outer waters scatter by about 6 kJ/mol, which here is a standard deviation of about 0.05 in the value.", "standard potential against the hydrogen electrode, in V": {"ωB97M-V": -0.72, "PBE0-D3(BJ)": -0.74, "r²SCAN-D4": -0.94}, "agreement": "The 3 methods agree in sign, and span 0.22, or 31% of ωB97M-V's value. They share the structures and the model of the water, whose errors aren't in that spread."}, {"model": "with no outer waters", "equation": "[WO(OH)(H₂O)₄]²⁺ + e⁻ ⇌ [W(OH)₃(H₂O)₃]⁺", "known_error": "Against 76 potentials that were measured, or follow from measured constants, ωB97M-V's values with no outer waters were 0.47 V off on average (83% of their mean size), with a mean error of +0.43. The other methods' average misses were: PBE0-D3(BJ) 0.36, r²SCAN-D4 0.27, LC-ωPBE-D3(BJ) 0.44, CCSD(T) 0.29 (on 12). Between like-charged cases that differ only in the ion or the ligand, the 104 changes were off by 29% of their measured mean size, and 99% of the 83 of 0.2 V or more had the right sign. Within one oxidation state, the 46 changes were off by 18% of their measured mean size, and 100% of the 35 of 0.2 V or more had the right sign. The check of ωB97M-V, whose marks were 0.3 V, 50% and 85%, was missed. For the 13 with this case's charges, the mean error was +0.54, with a standard deviation of 0.17. For the 47 with only water's ligands, the mean error was +0.43, with a standard deviation of 0.37. Too few have this ion to give an error for those.", "standard potential against the hydrogen electrode, in V": {"ωB97M-V": -0.12, "PBE0-D3(BJ)": -0.3, "r²SCAN-D4": -0.45, "LC-ωPBE-D3(BJ)": -0.22}, "agreement": "The 4 methods agree in sign, and span 0.33, or 275% of ωB97M-V's value. They share the structures and the model of the water, whose errors aren't in that spread.", "in_another_continuum": {"ωB97M-V in C-PCM": 0.33}}], "free_energy's_parts_kJ_per_mol, with H₂ as the reductant": {"ωB97M-V energy in a vacuum": 447.9, "ωB97M-V SMD solvation": 695.2, "the protons' cited hydration": -1112.5, "B3LYP-D4 nuclear motion, with spin and symmetry": -18.8, "total with no outer waters": 11.8, "ωB97M-V change to the model with outer waters": 58.1, "total with 12 outer waters": 69.9}, "species": [{"species": "[WO(OH)(H₂O)₄]²⁺", "spin": "doublet", "spins_tried": ["doublet"], "ωB97M-V_⟨S²⟩": 0.755, "coordination_number": 6, "shape": "distorted octahedral", "opposite_each_other": ["H₂O and H₂O", "H₂O and O", "H₂O and OH"], "bonds_to_the_centre": [{"donor": "O", "B3LYP-D4_lengths_Å": [1.702], "ωB97M-V_bond_orders": [1.92]}, {"donor": "OH", "B3LYP-D4_lengths_Å": [1.911], "ωB97M-V_bond_orders": [0.88]}, {"donor": "H₂O", "B3LYP-D4_lengths_Å": [2.075, 2.089, 2.2, 2.259], "ωB97M-V_bond_orders": [0.45, 0.44, 0.33, 0.26]}], "ωB97M-V_charges_e": {"W": 1.97, "H₂O, on average": 0.25, "O": -0.57, "OH": -0.38}, "ωB97M-V_spin_on_the_centre": 0.99, "most_positive_proton": {"on": "O", "ωB97M-V_charge_e": 0.468, "B3LYP-D4_bond_length_Å": 0.975}, "ωB97M-V_levels_eV": {"highest filled": -9.305, "lowest empty": -0.506}, "ωB97M-V_dipole_D": 14.55, "ωB97M-V_SMD_solvation_energy_kJ_per_mol": -1062.0, "B3LYP-D4_zero_point_energy_kJ_per_mol": 303.7, "symmetry_number": 1, "searched": {"relaxations by the learned potential": 264, "constitutions ranked by DFT": 10, "forms that DFT began to relax": 6}, "B3LYP-D4_harmonic_wavenumbers_cm⁻¹": "58i 78 93 120 135 160 173 187 206 216 220 236 259 261 290 305 314 371 396 434 464 487 632 646 696 701 753 894 997 1575 1577 1579 1594 3685 3688 3716 3722 3737 3762 3771 3789 3797", "B3LYP-D4_atoms_Å": "W 0.000 0.000 0.000; O -1.097 -1.510 0.939; O -2.083 0.664 -0.568; O -0.585 1.383 1.608; O 0.542 1.618 -1.180; O 1.471 -0.247 0.820; O 0.055 -1.125 -1.543; H -1.755 -1.303 1.628; H -1.388 -2.303 0.452; H -2.814 0.596 0.071; H -2.202 1.506 -1.042; H 0.139 1.758 2.140; H -1.206 2.109 1.419; H 0.328 2.540 -0.946; H 0.720 1.555 -2.136; H 0.472 -0.825 -2.369", "its_clusters_with_outer_waters": [{"hydrogen_bonds_given_to_the_outer_waters": 8, "hydrogen_bonds_taken_from_them": 1, "ωB97M-V_charge_on_them_e": 0.79, "B3LYP-D4_bonds_to_the_centre_Å": {"O": [1.714], "OH": [1.936], "H₂O": [2.045, 2.065, 2.136, 2.303]}, "ωB97M-V_chemical_potential_less_that_with_no_outer_waters_kJ_per_mol": -77.5}, {"hydrogen_bonds_given_to_the_outer_waters": 8, "hydrogen_bonds_taken_from_them": 2, "ωB97M-V_charge_on_them_e": 0.76, "B3LYP-D4_bonds_to_the_centre_Å": {"O": [1.718], "OH": [1.933], "H₂O": [2.048, 2.067, 2.157, 2.257]}, "ωB97M-V_chemical_potential_less_that_with_no_outer_waters_kJ_per_mol": -74.5}, {"hydrogen_bonds_given_to_the_outer_waters": 9, "hydrogen_bonds_taken_from_them": 2, "ωB97M-V_charge_on_them_e": 0.79, "B3LYP-D4_bonds_to_the_centre_Å": {"O": [1.714], "OH": [1.946], "H₂O": [2.075, 2.076, 2.1, 2.293]}, "ωB97M-V_chemical_potential_less_that_with_no_outer_waters_kJ_per_mol": -81.9}], "the_first_cluster's_B3LYP-D4_atoms_Å": "W 0.000 0.000 0.000; O -1.784 -0.941 0.336; O -1.373 1.245 -1.366; O -0.558 1.587 1.316; O 1.410 1.292 -0.780; O 0.972 -0.786 1.173; O 0.201 -1.144 -1.549; H -2.377 -0.779 1.150; H -2.292 -1.409 -0.416; H -2.305 1.443 -1.095; H -1.034 2.050 -1.846; H -0.031 2.425 1.184; H -1.516 1.830 1.492; H 1.440 2.212 -0.356; H 1.544 1.362 -1.783; H 0.815 -0.890 -2.257; O -3.208 -0.495 2.432; H -3.319 0.484 2.365; H -4.103 -0.865 2.384; O -3.090 2.140 1.788; H -3.337 2.962 2.238; H -3.530 2.148 0.903; O -3.970 0.955 -5.048; H -4.804 1.094 -4.573; H -3.690 1.847 -5.309; O 1.620 1.568 -3.350; H 2.496 1.750 -3.723; H 1.229 0.814 -3.877; O 1.140 3.476 0.584; H 0.819 4.246 0.045; H 1.863 3.798 1.179; O 0.440 -0.459 -4.635; H -0.507 -0.456 -4.343; H 0.416 -0.375 -5.600; O 0.227 5.365 -1.116; H -0.593 5.799 -0.835; H -0.051 4.698 -1.789; O -3.964 1.775 -0.752; H -4.362 2.477 -1.291; H -4.549 1.007 -0.855; O -0.416 3.294 -2.808; H 0.374 2.804 -3.146; H -0.963 3.482 -3.586; O 3.146 4.234 2.268; H 3.824 4.791 1.852; H 2.836 4.754 3.026; O -2.078 -0.374 -3.547; H -2.755 0.118 -4.070; H -1.810 0.236 -2.823; O -3.000 -2.086 -1.628; H -2.759 -1.524 -2.410; H -3.967 -2.041 -1.563"}, {"species": "[W(OH)₃(H₂O)₃]⁺", "spin": "triplet", "spins_tried": ["triplet", "singlet"], "ωB97M-V_⟨S²⟩": 2.007, "coordination_number": 6, "shape": "distorted octahedral", "opposite_each_other": ["H₂O and H₂O", "H₂O and OH", "OH and OH"], "bonds_to_the_centre": [{"donor": "OH", "B3LYP-D4_lengths_Å": [1.929, 1.97, 1.97], "ωB97M-V_bond_orders": [0.86, 0.75, 0.75]}, {"donor": "H₂O", "B3LYP-D4_lengths_Å": [2.156, 2.159, 2.277], "ωB97M-V_bond_orders": [0.38, 0.37, 0.27]}], "ωB97M-V_charges_e": {"W": 1.77, "OH, on average": -0.47, "H₂O, on average": 0.21}, "ωB97M-V_spin_on_the_centre": 1.89, "most_positive_proton": {"on": "O", "ωB97M-V_charge_e": 0.45, "B3LYP-D4_bond_length_Å": 0.974}, "ωB97M-V_levels_eV": {"highest filled": -7.884, "lowest empty": 0.485}, "ωB97M-V_dipole_D": 7.73, "ωB97M-V_SMD_solvation_energy_kJ_per_mol": -366.8, "B3LYP-D4_zero_point_energy_kJ_per_mol": 299.5, "symmetry_number": 2, "searched": {"relaxations by the learned potential": 660, "constitutions ranked by DFT": 34, "forms that DFT began to relax": 20}, "other_forms": [{"form": "[W(OH)₃(H₂O)₂]⁺", "spin": "triplet", "shape": "trigonal bipyramidal", "donors": {"H₂O": 2, "OH": 3}, "free_energy_above_it_with_no_outer_waters_kJ_per_mol": {"ωB97M-V": 7.1, "PBE0-D3(BJ)": 1.5, "r²SCAN-D4": 6.6, "LC-ωPBE-D3(BJ)": 5.7}}, {"form": "[WO(OH)(H₂O)₄]⁺", "spin": "singlet", "shape": "octahedral", "donors": {"O": 1, "H₂O": 4, "OH": 1}, "free_energy_above_it_with_no_outer_waters_kJ_per_mol": {"ωB97M-V": 25.6, "PBE0-D3(BJ)": 39.5, "r²SCAN-D4": 50.1, "LC-ωPBE-D3(BJ)": 46.4}}], "B3LYP-D4_harmonic_wavenumbers_cm⁻¹": "47 81 129 137 144 153 166 177 187 188 195 237 307 330 374 388 400 402 418 478 482 542 586 619 648 714 726 750 759 798 1556 1589 1591 3708 3712 3734 3738 3757 3759 3776 3781 3814", "B3LYP-D4_atoms_Å": "W 0.000 0.000 0.000; O -0.311 0.281 1.883; O -0.992 1.497 -0.809; O 1.007 -1.693 0.009; O -1.797 -1.176 -0.184; O 1.772 1.213 0.214; O 0.552 -0.219 -2.198; H -0.072 0.169 -2.834; H -0.492 2.295 -1.042; H 1.975 -1.638 -0.040; H -2.511 -0.804 -0.733; H -1.107 -0.123 2.270; H 2.425 1.165 -0.507; H 0.736 -1.124 -2.503; H -1.687 -2.103 -0.462; H 2.272 1.117 1.045", "its_clusters_with_outer_waters": [{"hydrogen_bonds_given_to_the_outer_waters": 9, "hydrogen_bonds_taken_from_them": 6, "ωB97M-V_charge_on_them_e": 0.3, "B3LYP-D4_bonds_to_the_centre_Å": {"OH": [1.951, 1.97, 2.018], "H₂O": [2.13, 2.166, 2.237]}, "ωB97M-V_chemical_potential_less_that_with_no_outer_waters_kJ_per_mol": -25.8}, {"hydrogen_bonds_given_to_the_outer_waters": 9, "hydrogen_bonds_taken_from_them": 5, "ωB97M-V_charge_on_them_e": 0.38, "B3LYP-D4_bonds_to_the_centre_Å": {"OH": [1.922, 1.989, 2.005], "H₂O": [2.133, 2.171, 2.283]}, "ωB97M-V_chemical_potential_less_that_with_no_outer_waters_kJ_per_mol": -21.3}, {"hydrogen_bonds_given_to_the_outer_waters": 9, "hydrogen_bonds_taken_from_them": 4, "ωB97M-V_charge_on_them_e": 0.4, "B3LYP-D4_bonds_to_the_centre_Å": {"OH": [1.925, 1.979, 2.017], "H₂O": [2.143, 2.147, 2.259]}, "ωB97M-V_chemical_potential_less_that_with_no_outer_waters_kJ_per_mol": -33.6}], "the_first_cluster's_B3LYP-D4_atoms_Å": "W 0.000 0.000 0.000; O -0.292 0.672 1.808; O -1.099 1.249 -1.055; O 1.078 -1.623 0.524; O -1.758 -1.263 0.096; O 1.677 1.313 -0.055; O 0.559 -0.776 -2.022; H -0.044 -0.573 -2.797; H -0.672 1.764 -1.780; H 0.757 -2.078 1.333; H -2.555 -0.842 -0.323; H -1.016 0.213 2.290; H 2.117 1.350 -0.947; H 0.764 -1.742 -2.056; H -1.686 -2.196 -0.281; H 2.405 1.150 0.632; O 1.667 0.024 3.577; H 1.567 0.489 4.421; H 0.954 0.378 2.985; O 3.778 -1.674 0.476; H 2.784 -1.684 0.452; H 4.051 -1.589 -0.450; O -0.913 -0.138 -4.132; H -0.617 -0.549 -4.959; H -1.889 -0.323 -4.066; O -1.586 -3.704 -0.865; H -2.143 -3.809 -1.652; H -0.657 -3.766 -1.192; O -3.564 -0.550 -3.823; H -3.811 -1.487 -3.849; H -3.668 -0.280 -2.878; O 0.429 -2.428 3.152; H 0.744 -3.205 3.637; H 0.964 -1.666 3.475; O -3.530 0.272 -1.223; H -4.223 0.781 -0.777; H -2.705 0.839 -1.221; O 2.514 1.144 -2.584; H 2.065 0.273 -2.606; H 3.429 0.993 -2.865; O 0.049 2.380 -3.348; H -0.315 1.578 -3.780; H 0.986 2.149 -3.191; O 1.053 -3.384 -1.482; H 1.217 -2.901 -0.630; H 1.836 -3.925 -1.660; O -2.100 -1.254 2.942; H -1.282 -1.761 3.142; H -2.219 -1.399 1.983; O 3.552 0.785 1.692; H 3.005 0.543 2.475; H 3.803 -0.085 1.296"}], "run_times": ["a search by a learned potential (OrbMol-v2, with a cheap continuum), with single points by B3LYP-D4 in C-PCM water in PySCF, 4 runs (3 to 19 atoms): 18 to 171 s each on 8 vCPUs (AMD EPYC, Intel Xeon).", "relaxation of the likeliest forms by B3LYP-D4 in C-PCM water, in PySCF, 5 runs (16 to 19 atoms): 150 to 661 s each on 8 vCPUs (AMD EPYC, Intel Xeon).", "a search by a learned potential (OrbMol-v2, with a cheap continuum), with single points and forces by B3LYP-D4 in C-PCM water in PySCF, 4 runs (19 atoms): 170 to 298 s each on 8 vCPUs (AMD EPYC).", "relaxation of the likeliest forms by B3LYP-D4 in C-PCM water, in PySCF (3 atoms): 17 s on 4 vCPUs (AMD EPYC).", "vibrations by B3LYP-D4 in C-PCM water, in PySCF, 2 runs (2 to 3 atoms): 5 to 7 s each on 4 vCPUs (AMD EPYC).", "def2-TZVPD single points in PySCF, in four functionals in SMD water, and in ωB97M-V also in C-PCM and a vacuum, 9 runs (2 to 16 atoms): 5 to 606 s each on 4 vCPUs (AMD EPYC, Intel Xeon).", "vibrations by B3LYP-D4 in C-PCM water, in PySCF, 4 runs (13 to 16 atoms): 200 to 318 s each on 16 vCPUs (AMD EPYC, Intel Xeon).", "a search of outer waters by a learned potential (OrbMol-v2, with a cheap continuum), 6 runs (52 atoms): 708 to 1,452 s each on 32 vCPUs (AMD EPYC).", "relaxation with outer waters by B3LYP-D4 in C-PCM water, in PySCF, 12 runs (52 atoms): 1,027 to 2,272 s each on 16 vCPUs (AMD EPYC, Intel Xeon).", "a search of outer waters by a learned potential (OrbMol-v2, with a cheap continuum), with a closed-shell stand-in for the centre, 6 runs (52 atoms): 1,287 to 1,774 s each on 32 vCPUs (AMD EPYC).", "vibrations with outer waters by B3LYP-D4 in C-PCM water, in PySCF, 18 runs (52 atoms): 1,274 to 2,630 s each on 32 vCPUs (AMD EPYC, Intel Xeon).", "def2-TZVPD single points in PySCF, in three functionals in SMD water, 6 runs (52 atoms): 1,417 to 2,659 s each on 16 vCPUs (AMD EPYC, Intel Xeon).", "relaxation by B3LYP-D4 in C-PCM water, in PySCF (2 atoms): 17 s on 4 vCPUs (AMD EPYC)."]}